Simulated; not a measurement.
{"formula": "BaMg2MnH8", "space_group": "P4_2/mmc", "property": "relaxed structure and formation energy", "method": {"name": "r²SCAN", "program": "dft", "known_error": "On compounds other than oxides and halides in our tests, it missed measured formation enthalpies by 0.06 eV per atom and volumes by 1.6% on average. Its competing phases and elements may have used any of our builds. Put on one zero, their energies agreed within 0.13 meV per atom in nine of ten, but about one magnetic run in fifty ended in another state."}, "notes": ["A learned potential took the relaxation's first steps, and DFT finished it. No distortion of lower symmetry was looked for, except any that an order of spins or orbitals brings, so the crystal may be unstable against one.", "The hull is built from a list of measured and predicted phases of these elements, in the same method. Most of those were relaxed by a learned potential and then loosely by DFT, which in a few left the potential's cell as it was.", "In our tests the cohesive energies of 22 transition metals missed by 0.4 eV per atom on average, and a compound carries its elements' errors in proportion.", "The formation energy leaves out zero-point energy, which matters with so much hydrogen.", "A label such as H1 counts that element's sites, in the structure's order.", "Its gap is called direct or indirect in the zone of the magnetic cell, which is twice as large as the crystal's primitive cell and folds its bands.", "r²SCAN can choose the wrong magnetic order, or give one to a crystal that really has none."], "caution": "Some of these results are doubtful; see the notes after them.", "structure": {"cell": {"a": 4.922, "c": 10.556}, "sites": [["Ba", "2c", 0, 0.5, 0], ["Mg", "4i", 0, 0.5, 0.3562], ["Mn", "2e", 0, 0, 0.25], ["H", "4g", 0, 0, 0.0967], ["H", "4k", 0.2499, 0.5, 0.5], ["H", "8n", 0.2353, 0.2353, 0.25]], "relaxed_in": "r²SCAN", "before_relaxation": {"source": "a guess, made by putting other elements into another crystal's structure, and relaxing or resizing it with learned potentials", "space_group": "P4_2/mmc", "cell": {"a": 4.918, "c": 10.693}, "sites": [["Ba", "2c", 0, 0.5, 0], ["Mg", "4i", 0, 0.5, 0.3562], ["Mn", "2e", 0, 0, 0.25], ["H", "4g", 0, 0, 0.0996], ["H", "4k", 0.2521, 0.5, 0.5], ["H", "8n", 0.2359, 0.2359, 0.25]]}}, "values": {"formation_energy_eV_per_atom": -0.37, "energy_above_hull_meV_per_atom": 8, "cohesive_energy_eV_per_atom": 2.65, "band_gap_eV": 0.68, "gap_is_direct": false, "least_direct_gap_eV": 0.81, "density_g_per_cm3": 3.23, "volume_Å3_per_atom": 10.66, "magnetic_order": "antiferromagnetic", "kind_of_order_is_decided_in_this_method": true, "net_moment_μB_per_formula_unit": 0.0, "dimensions_of_bonding": 3, "is_polar": false, "nearest_neighbours_Å": {"Mn–H": 1.62, "Mg–H": 1.95, "Ba–H": 2.66}, "neighbours": {"Ba": "16 H (4 at 2.66, 4 at 2.75 and 8 at 3.16 Å)", "Mg": "8 H (2 at 1.95, 4 at 2.07 and 2 at 2.51 Å)", "Mn": "6 H (2 at 1.62 and 4 at 1.64 Å) [MnH₆ octahedron]", "H1": "1 Mn at 1.62 Å, 2 Mg at 2.51 Å and 2 Ba at 2.66 Å", "H2": "2 Mg at 1.95 Å (102° apart) and 2 Ba at 2.75 Å", "H3": "1 Mn at 1.64 Å, 2 Mg at 2.07 Å and 2 Ba at 3.16 Å"}, "shortest_distances_of_other_pairs_Å": {"Mg–Mn": 2.7, "Mg–Mg": 3.04, "Ba–Mn": 3.61, "Ba–Mg": 3.76}, "lowest_mixture_of_other_formulas": [{"formula": "Ba2Mg3H10", "space_group": "C2/m", "share_of_atoms": 0.417, "formation_energy_eV_per_atom": -0.469, "structure_is_from": "the Materials Project"}, {"formula": "Mg3MnH7", "space_group": "P6_3/mmc", "share_of_atoms": 0.306, "formation_energy_eV_per_atom": -0.282, "structure_is_from": "the Materials Project"}, {"formula": "BaMn2H6", "space_group": "P6/mmm", "share_of_atoms": 0.25, "formation_energy_eV_per_atom": -0.335, "structure_is_by_analogy": true}, {"formula": "H2", "share_of_atoms": 0.028}], "energy_above_that_mixture_meV_per_atom": -5}, "notes_on_the_results": {"notes": ["Through its 16 H, Ba shares faces with 10 Mg and 4 Mn, edges with 4 Ba, and corners with 8 Ba. Through its 8 H, Mg shares faces with 5 Ba and 2 Mn, an edge with 1 Mg, and corners with 6 Mg. Through its 6 H, Mn shares faces with 4 Ba and 4 Mg.", "The formation energy is relative to bcc Ba, hcp Mg, antiferromagnetic δ-Mn (lower in r²SCAN than its usual form) and H₂ molecules.", "The crystal lies 8 meV per atom above another structure of this formula, one from our own calculations in space group P-3m1. That structure has a formation energy of −0.378 eV per atom and 10.6 Å³ per atom, and is listed with 12 atoms in its primitive cell. On its own mesh of k-points, that structure's gap is 0.6 eV in r²SCAN (a full calculation may find another magnetic order, and a gap that differs by about 1 eV).", "The relaxed crystal is itself among the listed phases, one built by analogy with a form of BaMg₂OsH₈.", "In its magnetic order, a distortion strains the crystal by up to 0.4% and shifts atoms by up to 0.10 Å, which is averaged out in the structure that is given.", "Without a U, the gap in r²SCAN of a compound with moments on an open d shell can be several times too narrow."]}, "run_times": {"relaxation_and_ground_state": ["The learned potential PET-OMat, first guess at the structure, which DFT may not use (24 atoms): 10 s on 4 vCPUs (AMD EPYC).", "r²SCAN single point (24 atoms, 75 k-points, spin-polarised): 33 s on 4 vCPUs (Intel Xeon).", "r²SCAN single point, 10 runs (spin-polarised): from 9 s (24 atoms, 150 k-points, light settings) to 24 s (24 atoms, 128 k-points, light settings) on 16 vCPUs (Intel Xeon), summing to 3.0 min.", "r²SCAN relaxation (24 atoms, 144 k-points, spin-polarised, 6 steps): 95 s on 16 vCPUs (Intel Xeon).", "r²SCAN single point (24 atoms, 128 k-points, light settings): 16 s on 4 vCPUs (Intel Xeon).", "r²SCAN single point, 14 runs (48 atoms, spin-polarised): from 16 s to 49 s (both of those: 75 k-points, light settings) on 16 vCPUs (Intel Xeon), summing to 6.5 min.", "r²SCAN relaxation, 6 runs (48 atoms, spin-polarised): from 21 s (72 k-points, 2 steps) to 41 s (40 k-points, 7 steps) on 16 vCPUs (Intel Xeon), summing to 3.4 min.", "r²SCAN single point with band energies, 3 runs (48 atoms, 72 k-points, spin-polarised): from 30 s (bands at 13 k-points) to 1.7 min (bands at 16 k-points) on 16 vCPUs (Intel Xeon), summing to 3.2 min.", "Together these used 4.8 vCPU-hours."]}}